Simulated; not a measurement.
{"formula": "Ru3Ga2Al", "space_group": "Cmmm", "property": "orbital make-up of the electronic states", "method": {"name": "r²SCAN, with Löwdin's projections of the states", "program": "our DFT code", "known_error": "In our tests on 61 crystals, our DFT code and VASP agreed within 0.05 eV on a centre and 1 point on a share nine times in ten, but another choice of orbitals often changes a share by 10 to 60% of itself, and typically moves a centre by 0.1 eV, or by 0.3 for an early metal's d and 0.7 for a metal's p."}, "notes": ["Our DFT code projects the states on free atoms' orbitals, made orthogonal by Löwdin's method, and our own script averages over energy, so counts and shares are approximate.", "A shell's centre is the mean energy of the middle 80% of its filled states, over all its element's atoms, and its marks are the means around their 10% and 90% points. Its count includes its share of the bonds, so a formally empty shell has one too.", "Energies are from the Fermi level, and states are counted down to −12 eV, or −17 for Ga 4s, Ga 4p and Al 3p. A shell may have gaps between its marks, so its centre is a mean and needn't be a level. Weight in a distant band can pull a mark far out, and the centre too.", "Densities of states are of both spins, and are converged to about 5%, except beside narrow peaks and in dips. Those at the Fermi level are averaged over about 0.1 eV, so beside a steep edge they take in its tail.", "The rest of the states lies in shells that aren't named, such as most elements' outer s, or in no orbital, as between the atoms. Most metals' empty p shells aren't projected on, so their neighbours' counts and shares take in part of that weight."], "structure": {"cell": {"a": 4.23, "b": 12.703, "c": 2.992}, "sites": [["Ru", "2a", 0, 0, 0], ["Ru", "4i", 0, 0.3321, 0], ["Ga", "4j", 0, 0.1646, 0.5], ["Al", "2c", 0.5, 0, 0.5]], "relaxed_in": "r²SCAN", "starting_structure": "a calculated one from the Alexandria database"}, "values": {"filled_shells": {"Ru 4d": {"electrons_per_atom": 7.5, "centre_eV": -2.11, "lower_mark_eV": -5.0, "upper_mark_eV": -0.4}, "Ga 4s": {"electrons_per_atom": 0.9, "centre_eV": -7.5, "lower_mark_eV": -9.5, "upper_mark_eV": -4.8}, "Ga 4p": {"electrons_per_atom": 2.0, "centre_eV": -3.92, "lower_mark_eV": -7.7, "upper_mark_eV": -1.1}, "Al 3p": {"electrons_per_atom": 1.9, "centre_eV": -3.89, "lower_mark_eV": -7.8, "upper_mark_eV": -1.1}}, "states_at_the_fermi_level_per_eV_per_atom": 0.84, "mean_states_per_eV_per_atom_in_ranges_from_the_fermi_level": {"−1.5 to 0 eV": 1.15, "−0.3 to 0 eV": 0.91, "0 to 0.3 eV": 0.68, "0 to 1.5 eV": 0.28}, "shares_at_the_fermi_level_percent": {"Ru 4d": 89, "Ga 4p": 5, "Al 3p": 3, "the rest": 3}, "states_at_the_fermi_level_per_eV_per_atom_of_its_element": {"Ru 4d": 1.49, "Ga 4s": 0.008, "Ga 4p": 0.13, "Al 3p": 0.14}}, "ground_state": {"method": "r²SCAN", "program": "our DFT code", "energy_above_hull_meV_per_atom": 0, "magnetic_order": "none"}, "notes_on_the_results": {"notes": ["Within 1.5 eV of the Fermi level the density of states, per eV and atom and averaged over about 0.1 eV, is highest (1.35) at −0.80 eV. It stays above half of that from −2.18 to +0.18 eV, which reaches beyond those 1.5 eV. Within 1.5 eV of the Fermi level it is lowest (0.14) at +1.45 eV."]}, "run_times": {"this_property": ["Our DFT code, r²SCAN single point with density of states (6 atoms, 972 k-points, 5,632-point k-mesh for the density of states): 22 s on 16 vCPUs (AMD EPYC)."]}}